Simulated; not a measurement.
{"formula": "TlPb2InCl8", "space_group": "P2/m", "property": "refractive index and optical absorption", "method": {"name": "r²SCAN+rVV10 by independent particles, moved to HSE06's gap, without excitons, local fields, phonons or spin–orbit coupling", "program": "dft", "known_error": "In our tests on 54 crystals with direct gaps over 1.2 eV, it missed the refractive index measured below the gap by 3% on average, while Abbe numbers were about a quarter too high, and absorption near the edge was often only half the measured."}, "notes": ["If p, d or f levels of Tl and Pb form a band edge, spin–orbit coupling mixes them, which can brighten a weak or forbidden transition, though not one that parity forbids, and can shrink the spread between polarisations.", "The onsets share the error of HSE06's gap. In our tests on ten halides of Tl or Pb, HSE06 without spin–orbit coupling missed the measured gap by 0.3 eV on average, either way.", "If this is a halide perovskite, its gap with the coupling is far too narrow: in our tests by 0.5 eV with germanium, and in static cubic cells by 1.1 to 2.1 with tin and 1.5 with lead.", "Coordinates of k are in the reciprocal axes of the conventional cell.", "The remaining notes are on the crystal's structure and ground state.", "Without spin–orbit coupling, the gap in r²SCAN+rVV10 of a halide of Tl or Pb is typically about 10% too narrow.", "With spin–orbit coupling a gap in r²SCAN+rVV10 is usually too narrow, so it needn't be nearer the real one than the gap without."], "caution": "Some of these results are doubtful; see the notes after them.", "structure": {"cell": {"a": 6.384, "b": 8.732, "c": 6.544, "beta": 90.53}, "sites": [["Tl", "1a", 0, 0, 0], ["Pb", "2l", 0.5, 0.2545, 0.5], ["In", "1b", 0, 0.5, 0], ["Cl", "2m", 0.2575, 0, 0.6085], ["Cl", "2n", 0.2168, 0.5, 0.6727], ["Cl", "4o", 0.241, 0.2946, 0.1377]], "relaxed_in": "r²SCAN+rVV10", "starting_structure": "a calculated one from the Alexandria database"}, "values": {"refractive_index_at_long_wavelengths": 1.96, "electronic_permittivity": 3.85, "refractive_index_at_589_nm": 2.03, "refractive_index_at_589_nm_by_polarisation": {"at 38° from c": 2.0, "at 39° from a": 2.04, "along b": 2.05}, "birefringence_at_long_wavelengths": 0.053, "birefringence_at_589_nm": 0.056, "abbe_number": 20, "onset_of_direct_absorption_at_1_per_μm_eV": 3.59, "onset_above_band_gap_eV": 0.38, "onset_of_direct_absorption_at_10_per_μm_eV": 4.64, "direct_absorption_at_589_nm_per_μm": 0, "efficiency_of_an_ideal_solar_cell_0.5_μm_thick_by_direct_absorption_percent": 1.0}, "ground_state": {"method": "r²SCAN+rVV10", "program": "dft", "energy_above_hull_meV_per_atom": 82, "magnetic_order": "none"}, "notes_on_the_results": {"notes": ["Every transition is moved up by 0.56 eV, which makes the least direct gap 3.41 eV, as in HSE06. The band gap in HSE06 is 3.20 eV, and without phonons nothing is absorbed between the two.", "The transition across r²SCAN+rVV10's least direct gap, at a point near k = (0.23, 0.5, 0.3), is weak: its Kane energy 2|p|²/m is 0.01 eV, as a mean over polarisations. The first transition at that point whose mean Kane energy is 1 eV or more lies 1.57 eV higher.", "Some polarisation reaches 1 per μm at 3.46 eV, and at 3.74 eV all of them do, a spread of 0.28 eV. The first polarisation lies along b and the last at 20° from a, 90° apart. In between, the strongest absorption falls back to 1.7 per μm, at 3.70 eV.", "Up to 10 eV, the mean ε₂, smoothed by 0.1 eV, has a peak of 7.7 at 6.7 eV.", "Spin–orbit coupling, which is left out, narrows the least direct gap by 0.17 eV, and may move the onsets by as much."]}, "run_times": {"this_property": ["HSE06 single point with band energies (12 atoms, 36 k-points, bands at 9 k-points): 35 s on 16 vCPUs (Intel Xeon).", "r²SCAN+rVV10 single point with independent-particle optics (12 atoms, 54 k-points, 119 bands, k·p interpolation between the k-points): 1.9 min on 4 vCPUs (Intel Xeon).", "r²SCAN+rVV10 single point with independent-particle optics (12 atoms, 54 k-points, 1 k-point for the optics, 27 empty bands): 47 s on 4 vCPUs (Intel Xeon).", "Together these used 20 vCPU-minutes."]}}